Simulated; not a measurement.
{"film": "amorphous Ga–Zn oxide (Ga:Zn = 5:1)", "defect": "one Cl in place of an O", "series": "Cl atoms in place of O in amorphous Ga–Zn oxide (Ga:Zn = 5:1), from site to site", "method": "Plane-wave PAW DFT in our DFT code, at the one k-point (¼, ¼, ¼) and at the film's own fixed lattice. r²SCAN found the structures, with the middle of a smooth cutoff at 330 eV in the searches and then at 540 eV. HSE06, DD-PBE0 and HISS are single points at those structures, at 510 eV. DD-PBE0 has 1/ε∞ = 0.309 of exact exchange, by the film's calculated ε∞, and HISS is a double range-separated hybrid. An even number of electrons was relaxed without spin, and then tested for a lower magnetic state in r²SCAN, but not in the hybrids. \"HSE06, relaxed\" is no single point, but has each structure converged again in HSE06. At each charge DFT relaxed starting structures about the site. Where a first round of those gave a form of the wanted sort, with an even number of electrons, a learned potential proposed more. The lowest form of that sort was taken, which needn't be the lowest in the cell. Where hops were searched, it then settled, step by step, into any lower minimum that it reaches with its charge kept, either over less than 0.2 eV or, if that minimum is no hop away, by a way no higher than its lowest hop. The film wasn't annealed about it. At +1 it's the ion Cl⁻ at the chosen O's site, or within 2.5 Å of it. At −1, r²SCAN searched for a form that traps two further electrons on metals, of which one lies within 4.2 Å of that site or of the ion. Where there is none, or the level (+1/−1) lies over the conduction edge, it's a shallow donor as far as this search shows, and any such trap is at most metastable. Its starts had the ion at or beside its site, so that form and level are for an ion that has had no time to diffuse away. Parting into a neutral vacancy and a distant ion is often lower, and is estimated apart, where both were calculated. That adds the vacancy's formation energy to that of the added ion that is its cell's lowest in r²SCAN, with no interaction or barrier. Charge 0 wasn't searched, since all three traps of one electron that we tested gave it to the band in a larger cell. A formation energy has the Fermi level at the same method's conduction edge, counts Cl from ½Cl₂ and O from ½O₂ at rest, and has Kumagai and Oba's correction for a charge's images. A level (q/q′) is the Fermi level at which those charges' lowest forms tie. Unless they say otherwise, levels are counted from the same method's conduction edge in the perfect cell, with its atoms at rest, so a positive one is in the band. The valence edge is that cell's highest filled level, and a level under it means that the holes would rather be in the band. Two charges' forms may lie at different places, and what is calculated from both then includes the energy of that move. The edges are from a 2×2×2 mesh through Γ. Electrons that spread over more than a quarter of the atoms are the band's, and give no value. Atoms' charges and spins, lengths and harmonic wavenumbers are r²SCAN's, the last with all but the defect's own atoms held. A free energy adds the ideal gases, those atoms' modes and an O₂'s spin states, less the chosen O's three modes for each O of the film that those atoms include or replace, and no other change in the film's vibrations or edges. To see whether the glass itself had relaxed, each of r²SCAN's forms was undone and relaxed, which can miss a gain. A form one hop away wasn't, and may include one. It's the end of a hop that was recorded, and others may end lower. In, Ga and Zn count as bonded to O, F or N within 2.65, 2.35 and 2.5 Å, and to Cl within 0.35 more. Two anions are bonded within 2.1 Å, or 2.3 with Cl. A metal's count of O leaves out an added O₂. Its bond to O is broken or made if it passes that length by 0.15 Å on both sides. Coordinates are in Å from the middle of the defect's anions, or from the O that has most of a lone hole, as are a form's distances to the chosen site and to other forms. The film's change leaves out any atom that is added or taken out, with its bonds.", "film's_making": "The film is modelled by 8 cubic, periodic and stoichiometric cells of 174 atoms, with no surface and no hydrogen of their own. A learned potential cooled each from a melt, at 10 K/ps from 1,900 to 700 K, at no pressure. r²SCAN relaxed the cells to zero pressure, though a cube keeps a shear stress of about 1 GPa, and aged them: it put a vacancy (neutral, and +2) or a proton at each O, or a hydride beside each metal atom, relaxed, undid that and relaxed again, and kept any form that was over 0.04 eV lower with no O–O or metal–metal bond. A wider search can still find lower ones. A sputtered or ALD film isn't made so, and its structure may differ.", "known_errors": "At 30 sites of ten such defects in three compositions, r²SCAN's search was repeated with up to twice the starts and other random shakes. Of their 55 forms, 51 kept their energy within 0.05 eV. The other four differed by 0.3 to 0.5 eV (20 to 35% of r²SCAN's mean gap), two each way, so a search can miss a lower form. The two that fell were among the five traps beside F or Cl, so the level (+1/−1) may well be too high, there by 0.15 eV. In cells four times as large, relaxed again in r²SCAN at the lower cutoff and with no new search, 55 formation energies moved by 0.13 eV, and 39 levels by 0.12 (root mean squares; both about 9% of that gap). Those of charged added O, of two holes and of two trapped electrons moved by up to 0.5. At the same structures, 16 r²SCAN levels differed in VASP by 0.04 eV, and 47 formation energies by 0.08 (root mean squares; 3 and 6% of that gap). At 15 sites this defect's formation energy at +1 was higher there, by 0.13 eV (9%) on average, for a reason that we haven't traced. From each method's conduction edge, 27 two-electron levels of added O, and of N, F or Cl in an O's place, lay on average 0.60 eV higher in r²SCAN than in the RPA with G₀W₀'s edge, and 0.42 higher in HSE06 (20 and 14% of G₀W₀'s gap). DD-PBE0's and HISS's differed from the RPA's by 2 and 4% of it (root mean squares).", "lab_check": "No energy or level of this defect in an amorphous film was compared with a measurement, so those and their trends with composition are unchecked. In crystals, the enthalpies of making ZnCl₂, GaCl₃ and InCl₃ from their metals' oxides and Cl₂, with O₂ given off, were compared with measured ones, at 298 K and with r²SCAN's harmonic modes. HSE06's were 0.06 eV off for each Cl (a root mean square; 25% of these small enthalpies), within our bar of 0.2 eV, r²SCAN's 28%, DD-PBE0's 24% and HISS's 9%. HSE06's changes between metals were off by 12% of the measured changes, within our bar of 50%. None has dispersion, which would lower these open crystals, so errors may cancel there. HSE06's gap of amorphous InGaZnO₄ is 21% under measured ones, and DD-PBE0's and HISS's are 8 to 9% over.", "cell": {"atoms": "Ga60 Zn12 O102", "side_Å": 12.89, "film's_density_g/cm³": 5.2}, "site": "cell 2, site 108 (Ga3), an O that was chosen at random, apart from its cell's others", "that_O_in_the_perfect_film": {"its_metals_(and_how_many_O_each_has)": "Ga at 1.79 Å (4 O), Ga at 1.88 Å (4 O), Ga at 1.91 Å (5 O)", "Bader_charge_e": -1.31, "electron's_potential_energy_over_the_mean_at_O_eV": -0.79, "atoms_within_3.5_Å_of_it_xyz": "O 0.00 0.00 0.00; Ga -1.73 0.43 -0.17; Ga 1.50 0.95 -0.64; Ga 0.63 -0.47 1.74; O 2.37 0.20 0.83; O -1.10 -1.38 2.28; O -2.54 0.69 1.45; O 0.84 1.17 2.65; O 1.76 0.78 -2.38; O -2.85 -0.61 -1.18; O 1.30 -2.10 -1.95; O 1.77 2.62 0.07; O -2.32 2.09 -0.62; O -0.71 -0.25 -3.18; Ga 1.06 -0.80 -3.12; Ga 2.30 1.97 1.74"}, "cell's_gap_eV": {"r²SCAN": 2.14, "HSE06": 3.33, "DD-PBE0": 4.63, "HISS": 4.25, "HSE06, relaxed": 3.37}, "calculated_static_permittivity_in_the_correction": 11.0, "charges": [{"charge": "+1", "starting_structures": "26, of which 1 went to another place or bonding", "it_is": "a chloride ion", "its_anions": [{"atom": "Cl", "its_metals_(and_how_many_O_each_has)": "Ga at 2.16 Å (3 O), Ga at 2.30 Å (3 O)", "Bader_charge_e": -0.55}], "from_the_chosen_site_Å": 0.49, "film's_change": {"furthest_move": "Ga by 1.58 Å", "move_over_0.5_Å": "2 Ga, 2 Zn and 8 O", "bonds_broken": "6 Ga–O and 3 Zn–O", "bonds_made": "6 Ga–O and 3 Zn–O"}, "atoms_within_3.5_Å_xyz": "Cl 0.00 0.00 0.00; Ga -1.96 0.88 -0.12; Ga 0.34 0.06 2.28; O 2.43 1.01 0.88; O 1.17 -1.73 -2.03; Ga 0.99 -0.19 -2.87; O 0.02 -2.92 1.15; O -1.27 -0.81 2.78; O 1.88 1.34 -2.20; O -3.02 -0.10 -1.21; O -2.78 1.03 1.47; O -0.80 0.25 -3.22; O 1.33 -1.36 2.81; O 0.82 1.68 2.93; Ga 2.92 1.76 -0.76", "its_own_atoms'_wavenumbers_cm⁻¹": [350, 266, 108], "formation_energy_eV": {"r²SCAN": 3.05, "HSE06": 3.47, "DD-PBE0": 3.98, "HISS": 3.87, "HSE06, relaxed": 3.49}, "of_which_the_images'_correction_in_r²SCAN_eV": 0.1, "to_add_for_a_free_energy_eV": {"against": "1 bar of Cl₂ and 0.2 bar of O₂"}}, {"charge": "−1", "starting_structures": "43, of which 9 shared their charge with a band, or had no bond to hold it", "it_is": "a chloride ion, with two electrons trapped near it", "its_anions": [{"atom": "Cl", "its_metals_(and_how_many_O_each_has)": "Ga at 2.36 Å (4 O), Ga at 2.45 Å (4 O)", "Bader_charge_e": -0.65}], "trapped_electrons": {"of_the_highest_filled_level": "Ga with 3 O has 28% (and gains 0.82 e), Zn with 3 O has 19% (and gains 0.37 e)", "closest_of_those_metals": "Ga–Zn at 2.48 Å, against 3.61 in the perfect film"}, "from_the_chosen_site_Å": 2.79, "film's_change": {"furthest_move": "O by 2.26 Å", "move_over_0.5_Å": "9 O, 4 Ga and 2 Zn", "bonds_broken": "5 Ga–O and 5 Zn–O", "bonds_made": "5 Ga–O and 2 Zn–O"}, "atoms_within_3.5_Å_xyz": "Cl 0.00 0.00 0.00; Ga -1.82 0.91 -1.20; Ga 1.20 1.51 -1.51; O -0.57 1.94 -2.10; O 2.70 0.56 -1.07; O -2.17 -0.78 -1.90; O 0.23 2.36 1.87; Zn -1.86 -2.31 -0.63; O -0.25 -3.00 0.41; O 0.49 -1.37 2.75; O -2.51 1.90 0.25; Ga -1.47 2.82 1.44", "its_own_atoms'_wavenumbers_cm⁻¹": [264, 199, 140], "trapped_electrons'_Kohn–Sham_level_from_the_conduction_edge_eV": {"r²SCAN": -1.12, "HSE06": -1.85, "DD-PBE0": -3.0, "HISS": -2.46, "HSE06, relaxed": -1.86}, "formation_energy_eV": {"r²SCAN": 2.16, "HSE06": 2.06, "DD-PBE0": 1.54, "HISS": 1.82, "HSE06, relaxed": 2.03}, "of_which_the_images'_correction_in_r²SCAN_eV": 0.1, "to_add_for_a_free_energy_eV": {"against": "1 bar of Cl₂ and 0.2 bar of O₂"}}], "between_the_charges'_forms_in_r²SCAN_Å": {"+1 and −1": 2.3}, "levels_from_the_conduction_edge_eV": {"(+1/−1)": {"r²SCAN": -0.45, "HSE06": -0.71, "DD-PBE0": -1.22, "HISS": -1.03, "HSE06, relaxed": -0.73}}, "stablest_of_these_charges_at_the_conduction_edge,_before_any_hop": {"r²SCAN": "−1", "HSE06": "−1", "DD-PBE0": "−1", "HISS": "−1", "HSE06, relaxed": "−1"}, "those_methods_agree_on_it": true, "formation_energy_of_this_site's_bare_vacancy,_before_any_settling_elsewhere,_by_charge_eV": {"0": {"r²SCAN": 3.31, "HSE06": 3.13, "DD-PBE0": 3.23, "HISS": 3.44, "HSE06, relaxed": 3.13}}, "energy_of_filling_it_from_½Cl₂,_with_electrons_at_the_conduction_edge_eV": {"from charge 0 to +1": {"r²SCAN": -0.26, "HSE06": 0.34, "DD-PBE0": 0.75, "HISS": 0.43, "HSE06, relaxed": 0.36}}, "if_it_parts_into_that_vacancy_and_a_distant_ion": {"added_ions_compared_in_this_cell": 1, "formation_energy_of_the_lowest_at_−1_eV": {"r²SCAN": -1.44, "HSE06": -1.33, "DD-PBE0": -1.91, "HISS": -1.73, "HSE06, relaxed": -1.35}, "its_sum_with_the_neutral_vacancy's_eV": {"r²SCAN": 1.87, "HSE06": 1.8, "DD-PBE0": 1.32, "HISS": 1.71, "HSE06, relaxed": 1.78}, "that_sum_over_the_searched_form_at_−1_eV": {"r²SCAN": -0.29, "HSE06": -0.25, "DD-PBE0": -0.22, "HISS": -0.11, "HSE06, relaxed": -0.25}, "level_(+1/−1)_with_that_sum,_from_the_conduction_edge_eV": {"r²SCAN": -0.59, "HSE06": -0.83, "DD-PBE0": -1.33, "HISS": -1.08, "HSE06, relaxed": -0.86}}, "notes": ["At charge −1 the ion lies 2.8 Å from its site, so that form may be better seen as an added ion near a neutral vacancy."], "note_on_the_runs": "A run of rough relaxations has up to four, with the time of all and the steps of the longest.", "run_times": ["rough r²SCAN relaxations of a search, in our DFT code, 36 runs (174 atoms): 88 to 3,872 s each on 4 vCPUs (AMD EPYC, AMD EPYC 9755, Intel Xeon).", "relaxations with a learned potential, and not DFT (174 atoms): 7 s on one shared H100.", "r²SCAN relaxation and single point, in our DFT code, 5 runs (174 atoms): 163 to 355 s each on 8 vCPUs (AMD EPYC, Intel Xeon).", "single points in HSE06, DD-PBE0, HISS, with the search for lower states, in our DFT code, 2 runs (174 atoms): 39 s each on one H100.", "HSE06 relaxation and single point, in our DFT code, 2 runs (174 atoms): 22 s each on one H100.", "r²SCAN force constants by finite differences, in our DFT code, 3 runs (174 atoms): 171 to 580 s each on 8 vCPUs (AMD EPYC, Intel Xeon).", "the molecule Cl₂ in each method, with its modes, in our DFT code (2 atoms): 144 s on 8 vCPUs (AMD EPYC).", "the molecule O₂ in each method, in our DFT code (2 atoms): 44 s on one H200.", "single points in HSE06, DD-PBE0, HISS, with the search for lower states, in our DFT code (174 atoms): 733 s on 16 vCPUs (AMD EPYC).", "HSE06 relaxation and single point, in our DFT code (174 atoms): 529 s on 16 vCPUs (Intel Xeon).", "single points in r²SCAN, HSE06, DD-PBE0, HISS, with the search for lower states, in our DFT code (174 atoms): 7,914 s on 32 vCPUs (Intel Xeon).", "single points in HSE06, with the search for lower states, in our DFT code (174 atoms): 40 s on one H100."]}